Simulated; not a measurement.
{"formula": "V4CoRu5", "space_group": "P4/mmm", "property": "magnetic ground state among collinear orders", "method": {"name": "r²SCAN", "program": "dft", "known_error": "On metals of V to Ni other than oxides and halides in our tests, it told rightly whether a magnet has a net moment or is an antiferromagnet in 82 of 96, made strong magnets' net moments 14% too large on average, and gave moments to 13 of 22 that have no magnetic order. Its competing phases and elements may have used any of our builds. Put on one zero, their energies agreed within 0.13 meV per atom in nine of ten, but about one magnetic run in fifty ended in another state."}, "notes": ["The moments are spins alone, and a site's is that within a sphere whose radius is about 0.4 of its atom's shortest bond.", "A label such as V1 counts that element's sites, in the structure's order.", "Moments that are too large can reverse the polarisation's sign, as they do in iron.", "r²SCAN puts the magnetic metals Cr, Fe and Co too low in energy beside many of their compounds, so one that has been made can seem unstable, most of all where that element is among its competing phases.", "In our tests r²SCAN made most magnetic metals' net moments too large, a few by over half. A weak moment can be several times too large, and even a large one may not be real."], "caution": "Some of these results are doubtful; see the notes after them.", "structure": {"cell": {"a": 2.992, "c": 14.852}, "sites": [["V", "2g", 0, 0, 0.1921], ["V", "2g", 0, 0, 0.3979], ["Co", "1a", 0, 0, 0], ["Ru", "1d", 0.5, 0.5, 0.5], ["Ru", "2h", 0.5, 0.5, 0.1022], ["Ru", "2h", 0.5, 0.5, 0.3005]], "relaxed_in": "r²SCAN", "starting_structure": "a calculated one from the Alexandria database"}, "values": {"magnetic_order": "ferrimagnetic", "kind_of_order_is_decided_in_this_method": false, "net_moment_μB_per_formula_unit": 0.95, "magnetisation_T": 0.083, "site_moments_μB": {"V1": -0.73, "V2": -0.63, "Co": 2.19, "Ru1": 0.1, "Ru2": 0.7, "Ru3": 0.15}, "spin_polarisation_at_fermi_level_percent": -59, "list_of_orders": [{"order": "parallel spins on Co with V1 and V2 opposed", "energy_meV_per_magnetic_atom": 0}, {"order": "spins opposed in none of the Co–Co pairs at 2.99 Å, none at 4.23 Å and half at 14.85 Å", "energy_meV_per_magnetic_atom": 3.0}, {"order": "spins opposed in none of the Co–Co pairs at 2.99 Å, none at 4.23 Å and all at 14.85 Å", "energy_meV_per_magnetic_atom": 5.9}, {"order": "spins opposed in all of the Co–Co pairs at 2.99 Å, none at 4.23 Å and none at 14.85 Å", "energy_meV_per_magnetic_atom": 41}]}, "ground_state": {"method": "r²SCAN", "program": "dft", "energy_above_hull_meV_per_atom": 30}, "notes_on_the_results": {"notes": ["By their coarse meshes of k-points, the list's energies can be several meV off.", "The polarisation is averaged over about 0.1 eV, and is negative since it favours the minority spin.", "The magnetic order is undecided, since the lowest states are too close to rank with confidence. One of them has opposed spins and no net moment, and the values are for another. Spins are opposed in all of the Co–V1 pairs at 2.85 Å and in none of the Co–Co pairs at 2.99 Å.", "This is the lowest state found from ten collinear starts. The list's distances and energies, per V or Co atom, are from rougher runs with fewer k-points, on the structure relaxed from parallel spins. With the two compared states relaxed and with the full k-points, the best other state of short period whose large spins aren't parallel (spins opposed in none of the pairs at 2.99 Å, none at 4.23 Å and all at 14.85 Å) lies 6.2 meV per V or Co atom higher. An order that turns over less often, as with two layers up and two down, or unevenly, as with one spin in four, lies closer to parallel spins, at +3.3 meV per V or Co atom with the full k-points, but isn't counted as the best other state. The list leaves out further states, from +42 up.", "The ground state leaves out spin–orbit coupling, which is strong on Ru, and can change or remove the moments, and with them the order and any gap."]}}